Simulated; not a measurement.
{"formula": "MgPt(BO3)2", "space_group": "R-3", "property": "Seebeck coefficient against doping and temperature", "of": {"carriers": "holes"}, "method": {"name": "Boltzmann equation at a constant relaxation time, on HSE06's bands with spin–orbit coupling, as our own script fitted them to its levels and r²SCAN's", "program": "The DFT code and BoltzTraP2 26.3.1", "known_error": "In our only tests with gaps over 1 eV in r²SCAN, on three oxides and TiCoSb, whose gaps reach 2.2 eV, it fell short of all 14 measured coefficients, typically by a third."}, "notes": ["BoltzTraP2 interpolated the bands from 246 k-points that symmetry leaves distinct, and misses further points near the edges by about 1 meV.", "Each mass is that of one parabolic band with as many holes and the same conductivity or Seebeck coefficient.", "The values without an axis are for grains of all orientations side by side.", "While one sign of carrier conducts, the coefficient depends on how the relaxation time changes with energy, and not on its length. The second set of values has scattering in proportion to the density of states, which in doped crystals missed measurements by more, nearly always falling short, and sometimes had the wrong sign.", "Doping only moves the Fermi level in the static crystal's bands, which is crude at 10²¹ per cm³. Phonon drag and polarons are left out, and whether the crystal can be so doped or so heated isn't calculated.", "The remaining notes are on the crystal's structure and ground state.", "In our tests on compounds of Rh, Ir, Pd, Pt or Au with oxygen or a halogen, the gap in r²SCAN was typically 30 to 50% narrower than HSE06's, which may itself be too wide."], "caution": "Some of these results are doubtful; see the notes after them.", "values": {"net_doping_per_cm3": [1e+18, 1e+19, 1e+20, 1e+21], "seebeck_coefficient_microvolt_per_K": {"300 K": [745, 547, 350, 160], "600 K": [811, 613, 415, 218], "900 K": [839, 641, 443, 244]}, "seebeck_coefficient_with_scattering_by_density_of_states_microvolt_per_K": {"300 K": [701, 503, 306, 115], "600 K": [779, 581, 383, 189], "900 K": [834, 636, 438, 244]}, "seebeck_coefficient_by_axis_microvolt_per_K": {"a": {"300 K": [749, 551, 353, 164], "600 K": [819, 621, 423, 226], "900 K": [851, 652, 454, 256]}, "c": {"300 K": [741, 543, 345, 155], "600 K": [801, 602, 404, 206], "900 K": [823, 625, 426, 226]}}, "conductivity_over_relaxation_time_1e18_per_ohm_m_s": {"300 K": [0.011, 0.11, 1.1, 10], "600 K": [0.008, 0.08, 0.8, 7.5], "900 K": [0.006, 0.06, 0.6, 5.6]}, "conductivity_over_relaxation_time_by_axis_1e18_per_ohm_m_s": {"a": {"300 K": [0.0091, 0.091, 0.91, 8.6], "600 K": [0.0068, 0.068, 0.68, 6.4], "900 K": [0.0053, 0.053, 0.53, 5.1]}, "c": {"300 K": [0.015, 0.15, 1.5, 14], "600 K": [0.01, 0.1, 1.0, 9.6], "900 K": [0.0073, 0.073, 0.73, 6.8]}}, "fermi_level_below_the_valence_band_top_eV": {"300 K": [-0.17, -0.11, -0.05, 0.03], "600 K": [-0.39, -0.27, -0.15, -0.02], "900 K": [-0.63, -0.45, -0.27, -0.09]}, "conductivity_mass_in_electron_masses": {"300 K": [2.5, 2.5, 2.5, 2.7], "600 K": [3.5, 3.5, 3.5, 3.8], "900 K": [4.7, 4.7, 4.7, 5.0]}, "seebeck_mass_in_electron_masses": {"300 K": [7.0, 7.0, 7.0, 6.7], "600 K": [5.9, 5.9, 5.8, 5.6], "900 K": [4.9, 4.9, 4.8, 4.6]}, "highest_power_factor_over_relaxation_time_1e10_W_per_m_K2_s": {"300 K": 27, "600 K": 35, "900 K": 34}, "doping_at_that_power_factor_per_cm3": {"300 K": 9e+20, "600 K": 1e+21, "900 K": 1e+21}, "seebeck_coefficient_at_that_power_factor_microvolt_per_K": {"300 K": 166, "600 K": 218, "900 K": 244}, "gap_of_these_bands_eV": 4.16}, "structure": {"cell": {"a": 4.661, "c": 14.709}, "sites": [["Mg", "3a", 0, 0, 0], ["Pt", "3b", 0, 0, 0.5], ["B", "6c", 0, 0, 0.2441], ["O", "18f", 0.0046, 0.2971, 0.2469]], "relaxed_in": "r²SCAN", "starting_structure": "a calculated one, made by putting other elements into a structure from the Materials Project or the Crystallography Open Database and relaxing it with the learned potential PET-OMat"}, "ground_state": {"method": "r²SCAN", "program": "dft", "energy_above_hull_meV_per_atom": 1, "magnetic_order": "none"}, "notes_on_the_results": {"notes": ["The bands are r²SCAN's, corrected by a fit to HSE06's own levels at 56 k-points. Near the edges the fit misses a point that is left out of it by about 1 meV, on average.", "The bands have a gap of 4.16 eV, against a gap of 2.78 eV in r²SCAN with spin–orbit coupling.", "Within 0.3 eV of their top, the valence bands have maxima at the zone-boundary point k = (0.5, 0, 0.5) (3 valleys). Here k is in the reciprocal axes of the conventional cell. Valleys with a barrier of under 15 meV between them count as one.", "The highest power factor is sought among the dopings of 10¹⁷ to 10²¹ per cm³ that give the coefficient the carriers' own sign, and leave the Fermi level within 0.5 eV of the gap. At 600 and 900 K it is still rising at one of those limits."]}, "run_times": {"this_property": ["r²SCAN+SOC single point with band energies, 4 runs (10 atoms, 100 k-points): from 6 s (bands at 24 k-points) to 15 s (bands at 197 k-points) on 16 vCPUs (AMD EPYC), summing to 38 s.", "Gaussian-process model of a hybrid's correction to the bands, 3 runs: 1 to 2 s each on 4 vCPUs (AMD EPYC), summing to 4 s.", "HSE06+SOC single point with band energies, 2 runs (10 atoms, 4×4×4 k-mesh, light settings): 51 s (bands at 19 k-points) and 59 s (bands at 23 k-points) on 16 vCPUs (AMD EPYC).", "BoltzTraP2, band interpolation and Boltzmann transport (10 atoms, 5 bands, 246 irreducible k-points): 6 s on 4 vCPUs (AMD EPYC).", "BoltzTraP2, band interpolation and search for valleys (10 atoms, 5 bands, 246 irreducible k-points): 2 s on 4 vCPUs (AMD EPYC).", "Together these used 40 vCPU-minutes."]}}